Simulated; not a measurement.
{"formula": "Ti2Ni2GaSb", "space_group": "I-42d", "property": "point defect", "of": {"defect": "Se on Sb's site"}, "method": {"name": "HSE06 supercell at one k-point, with the atoms held where r²SCAN left them after a search in PBEsol, and corrected for its size", "program": "VASP 6.6.1, with our DFT code for the band gap and the permittivities, and pydefect 0.10.1 for the correction"}, "notes": ["Charges from +1 to −1 were calculated, in a supercell of 60 atoms whose images lie 10.8 Å apart. There, at one mean-value k-point, away from Γ, VASP relaxed ten defect structures with PBEsol, and then, with r²SCAN, the best at each charge that the defect held. A relaxation stops, often at its first step in the second functional, once it is predicted to gain under 4 meV more in the first or 8 meV in the second, and that gain is counted. One that runs out of steps may have up to 50 meV left. The size correction (after Kumagai and Oba) uses a static permittivity of 28 to 29 by axis.", "Only the nearest neighbours are listed, so longer bonds may be left out.", "A shallow level's depth isn't the hybrid's own, since the model takes its mass and permittivity from the study in r²SCAN.", "The remaining notes are on the crystal's structure and ground state.", "In an intermetallic compound, boride, carbide or silicide of a transition metal, the gap in r²SCAN can be too wide as well as too narrow."], "caution": "Some of these results are doubtful; see the notes after them.", "structure": {"cell": {"a": 5.783, "c": 11.537}, "sites": [["Ti", "8c", 0, 0, 0.2422], ["Ni", "8d", 0.2453, 0.25, 0.125], ["Ga", "4a", 0, 0, 0], ["Sb", "4b", 0, 0, 0.5]], "relaxed_in": "r²SCAN", "starting_structure": "a calculated one from the Open Quantum Materials Database"}, "values": {"host_band_gap_eV": 0.71, "stable_charges": [1, 0], "further_charges_may_be_stable": true, "transition_levels": [{"charges": "+1/0", "above_valence_band_eV": 0.7, "below_conduction_band_eV": 0.01, "kind": "shallow donor"}]}, "ground_state": {"method": "r²SCAN", "program": "our DFT code", "energy_above_hull_meV_per_atom": 0, "magnetic_order": "none"}, "notes_on_the_results": {"notes": ["VASP then ran HSE06 on two of the defect's structures and on the perfect cell, with the atoms held. Those are the states that were stable in r²SCAN or might become so, and the hybrid hasn't tested any other charge. The valence-band top is the perfect cell's highest level, moved by r²SCAN's step from its k-point to the true top, and the gap of 0.7 eV is HSE06's by our DFT code. These values leave out spin–orbit coupling, which hardly changes the ground state's gap.", "As the Fermi level rises through the gap, the defect's charge goes from +1 to 0. (+1/0) is shallow: no deeper state of its electron was found, and a hydrogen-like model with a calculated band mass of 0.87 free-electron masses binds it by roughly 0.015 eV. No negative state was found to be stable in the gap.", "Counting from the valence-band top, the study from r²SCAN's energies, in the same gap, has (+1/0) shallow, about 0.015 eV from the conduction-band bottom by a hydrogen-like model.", "At a charge of +1, it has 4 Ni at 2.44 Å and 6 Ti at 2.87 to 2.97 Å, where Sb had 4 Ni at 2.52 Å and 6 Ti at 2.89 to 2.97 Å.", "In HSE06 some of the charge is in a band at a charge of 0, so that state is left out.", "This method can miss carriers that trap themselves on low-spin Co in its oxides, so it may miss one on Ni here, and a shallow level may in truth be deep. At a charge of −1 the extra electrons spread widely from each of the search's usual starting structures that settled in PBEsol, whose conduction band lies too low. So four distorted starting structures were relaxed again at a k-point where that band lies 0.25 eV higher. None gave a settled structure with those electrons localised in the gap. A DX centre isn't ruled out.", "These further numbers aren't settled. A state at a charge of 0 isn't counted, since some of the charge is in a band. If it is counted, then by HSE06's own states, at +1 and 0, (+1/0) lies 0.01 eV below the conduction-band bottom. The energy of so spread an electron depends on the cell. At its one k-point, the perfect crystal's lowest empty level lies 0.22 eV above the conduction-band bottom, and the electron gains up to 0.14 eV by exchange with itself."], "on_the_method": {"known_error": "Twenty donors' levels were 0.13 eV from measured ones on average, but the eight deeper than 0.1 eV were 0.3 off and the worst 1.2."}}, "run_times": {"this_property": ["Our DFT code, r²SCAN single point (12 atoms, 75 k-points): 10 s on 4 vCPUs (AMD EPYC).", "Our DFT code, HSE06 single point with band energies (12 atoms, 75 k-points, bands at 2 k-points): 1.9 min on 16 vCPUs (AMD EPYC).", "Our DFT code, r²SCAN single point with band energies (12 atoms, 5×5×5 k-mesh, bands at 4 k-points): 13 s on 4 vCPUs (AMD EPYC).", "Our DFT code, r²SCAN DFPT Γ-point phonons, permittivity and Born charges with their ground state (12 atoms, 200 k-points, further k-points of its own for the field's response): 89 s on 16 vCPUs (AMD EPYC).", "pydefect, finite-size charge corrections, 10 runs: 2 to 3 s each on 4 vCPUs (AMD EPYC), summing to 21 s.", "Its runs, timed or not, include those on the perfect crystal, and the semilocal search for the defect's structures."]}}